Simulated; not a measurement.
{"formula": "Co2Al", "space_group": "Cmmm", "property": "Bader charges", "method": {"name": "r²SCAN, with Bader's analysis of the density", "program": "our DFT code", "known_error": "In our tests on over 100 crystals, our DFT code's and VASP's mean charges of an element differed by 0.01 e in the median, and by about 0.3 e at most, in perchlorates, where our DFT code's match a calculation with all the electrons."}, "notes": ["Sites are numbered by element in the order of the structure's list, and are given only where an element's atoms differ by 0.05 e or more.", "A Bader charge is not an oxidation state: in a salt it's usually smaller, and in an alloy it also counts how the atoms share the space.", "Our own script averages the atoms' charges, and gives any maximum of the density on a bond between two like atoms of a non-metal or metalloid to those atoms.", "Electrons between the atoms, as in an electride, count as an atom's unless the density has a maximum there.", "The remaining notes are on the crystal's structure and ground state.", "r²SCAN puts the magnetic metals Cr, Fe and Co too low in energy beside many of their compounds, so one that has been made can seem unstable, most of all where that element is among its competing phases.", "r²SCAN can give a metal moments that are too large, or that the real one lacks, and can choose the wrong order."], "structure": {"cell": {"a": 4.005, "b": 12.066, "c": 2.838}, "sites": [["Co", "2a", 0, 0, 0], ["Co", "2c", 0.5, 0, 0.5], ["Co", "4i", 0, 0.3388, 0], ["Al", "4j", 0, 0.1688, 0.5]], "relaxed_in": "r²SCAN", "starting_structure": "a calculated one from the Alexandria database"}, "values": {"mean_charges_e": {"Co": -0.97, "Al": 1.94}, "charges_of_unlike_sites_e": {"Co1": -0.84, "Co2": 0.02, "Co3": -1.53}, "mean_basin_volumes_Å3": {"Co": 14.5, "Al": 5.4}}, "ground_state": {"method": "r²SCAN", "program": "our DFT code", "energy_above_hull_meV_per_atom": 30, "magnetic_order": "ferromagnetic"}, "run_times": {"this_property": ["Our DFT code, r²SCAN single point with Bader charges (6 atoms, 1,152 k-points, spin-polarised): 79 s on 4 vCPUs (AMD EPYC)."]}}